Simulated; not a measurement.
{"formula": "Bi2SbTe3", "space_group": "P-3m1", "property": "electric field gradients and quadrupole couplings", "method": {"name": "r²SCAN+rVV10", "program": "dft", "known_error": "These runs use's own PAW data, which differ from the ground state's."}, "notes": ["Spin–orbit coupling is left out, which can move the gradients at and beside Bi, Sb and Te. In our tests it moved some heavy elements' by next to nothing, and Bi's in Bi₂Se₃ by over half."], "caution": "Some of these results are doubtful; see the notes after them.", "values": {"sites": {"Bi1": {"Vzz_1e21_V_per_m2": 2.28, "asymmetry": 0.0, "Vzz_axis": "along c", "isotope": "209Bi", "quadrupole_coupling_size_MHz": 23.3, "highest_NQR_line_MHz": 3.88}, "Bi2": {"Vzz_1e21_V_per_m2": 3.31, "asymmetry": 0.0, "Vzz_axis": "along c", "isotope": "209Bi", "quadrupole_coupling_size_MHz": 33.7, "highest_NQR_line_MHz": 5.62}, "Sb": {"Vzz_1e21_V_per_m2": 0.39, "asymmetry": 0.0, "isotope": "121Sb", "quadrupole_coupling_size_MHz": 5.11, "highest_NQR_line_MHz": 1.53}, "Te1": {"Vzz_1e21_V_per_m2": -4.15, "asymmetry": 0.0}, "Te2": {"Vzz_1e21_V_per_m2": 8.95, "asymmetry": 0.0}, "Te3": {"Vzz_1e21_V_per_m2": -3.1, "asymmetry": 0.0}}}, "structure": {"cell": {"a": 4.38, "c": 24.576}, "sites": [["Bi", "2c", 0, 0, 0.1297], ["Bi", "2d", "1/3", "2/3", 0.4659], ["Sb", "2d", "1/3", "2/3", 0.7086], ["Te", "2c", 0, 0, 0.359], ["Te", "2d", "1/3", "2/3", 0.2132], ["Te", "2d", "1/3", "2/3", 0.9404]], "relaxed_in": "r²SCAN+rVV10", "starting_structure": "a calculated one from the Open Quantum Materials Database"}, "ground_state": {"method": "r²SCAN+rVV10", "program": "dft", "energy_above_hull_meV_per_atom": 56, "magnetic_order": "none"}, "notes_on_the_results": {"notes": ["The gradients are for atoms at rest. Vzz is the tensor's principal value of largest size. A coupling is the size of eQVzz/h, for the isotope's tabulated quadrupole moment Q (Stone, IAEA, INDC(NDS)-0833, 2021, and for Bi arXiv:2503.19488). A site's number counts its element's sites in the structure's order.", "At Bi1, a coarser mesh of k-points changes the gradient by 15%.", "At Bi2, a coarser mesh of k-points changes the gradient by 15%.", "By Löwdin's projections in the DFT code, Bi1's p orbital along the axis of Vzz holds 0.87 electrons, and the two across it 0.88 each on average; Bi2's p orbital along the axis of Vzz holds 1.05 electrons, and the two across it 1.02 each on average. These counts move charge from anions to cations, so they compare only between sites with like neighbours, and to about 0.03 electron. In our tests an imbalance of under 0.2 electron followed the gradient poorly.", "At Sb, Te1, Te2 and Te3, a coarser mesh of k-points may change the gradient by up to a quarter, or by 0.04 × 10²¹ V/m² where it is small.", "The remaining notes are on the crystal's structure and ground state.", "Another structure of this formula, one from OQMD in space group P-3m1 too but with its atoms arranged differently, lies 49 meV per atom below the crystal.", "The ground state's bands, in r²SCAN+rVV10, touch or overlap only slightly, and that functional can close a real gap.", "Spin–orbit coupling takes the ground state's density of states at the Fermi level from 0.02 to 0.07 per eV per atom."]}, "run_times": {"this_property": ["r²SCAN+rVV10 single point with electric field gradients (12 atoms, 450 k-points): 62 s on 4 vCPUs (Intel Xeon).", "r²SCAN+rVV10 single point with electric field gradients on a coarser k-mesh as a check (12 atoms, 242 k-points): 30 s on 4 vCPUs (Intel Xeon).", "r²SCAN+rVV10 single point (12 atoms, 144 k-points): 42 s on 4 vCPUs (Intel Xeon).", "Together these used 8.9 vCPU-minutes."]}}